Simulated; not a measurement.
{"formula": "CsBiSe2", "space_group": "R3m", "property": "effective masses", "method": {"name": "r²SCAN+rVV10 without spin–orbit coupling or phonons, as the bare bands' conductivity masses, averaged over each edge's carriers at 300 K", "program": "The DFT code and BoltzTraP2 26.3.1", "known_error": "Without spin–orbit coupling, masses in compounds of Tl, Pb, Bi, Po or At can be far off, and in our tests on two lead chalcogenides were about four times the measured ones or more."}, "notes": ["A carrier's mass is the harmonic mean over directions.", "The distance to the next band is the least at one k-point, among the states within 0.1 eV of the edge.", "Spin–orbit coupling on its heavy atoms can change the masses markedly.", "Coordinates of k are in the reciprocal axes of the conventional cell.", "The remaining notes are on the crystal's structure and ground state.", "Without spin–orbit coupling, the gap in r²SCAN+rVV10 of a compound of Pb, Bi or Po can be far wider than the real one, as it is in PbTe and Bi₂Te₃.", "With spin–orbit coupling a gap in r²SCAN+rVV10 is usually too narrow, so it needn't be nearer the real one than the gap without."], "values": {"electron_mass_mₑ": 0.21, "electron_masses_by_direction_mₑ": {"in the ab plane": 0.15, "along c": 0.89}, "electron_density_of_states_mass_mₑ": 0.26, "effective_density_of_conduction_states_at_300_K_per_cm3": 3.4e+18, "conduction_bottom_at": "zone-boundary point k = (0, 0, 1.5)", "distance_to_the_next_conduction_band_eV": 1.39, "hole_mass_mₑ": 1.6, "hole_masses_by_direction_mₑ": {"in the ab plane": 1.3, "along c": 4.2}, "hole_density_of_states_mass_mₑ": 7.5, "effective_density_of_valence_states_at_300_K_per_cm3": 5.1e+20, "valence_top_at": "near k = (0.26, 0.36, 0.97)", "distance_to_the_next_valence_band_eV": 0.46}, "structure": {"cell": {"a": 4.291, "c": 25.237}, "sites": [["Cs", "3a", 0, 0, 0], ["Bi", "3a", 0, 0, 0.168], ["Se", "3a", 0, 0, 0.566], ["Se", "3a", 0, 0, 0.7698]], "relaxed_in": "r²SCAN+rVV10", "starting_structure": "a calculated one from the Alexandria database"}, "ground_state": {"method": "r²SCAN+rVV10", "program": "dft", "energy_above_hull_meV_per_atom": 8, "magnetic_order": "none"}, "notes_on_the_results": {"notes": ["The remaining notes are on the crystal's structure and ground state.", "The crystal lies 8 meV per atom above another structure of this formula, one built by analogy with a form of KBiSe₂, in space group R-3m."]}, "run_times": {"this_property": ["r²SCAN+rVV10 single point with band energies, 5 runs (4 atoms, 81 k-points): from 7 s (bands at 1 k-point) to 38 s (bands at 282 k-points) on 4 vCPUs (Intel Xeon), summing to 1.9 min.", "r²SCAN+rVV10 single point with band energies, 2 runs (4 atoms, 81 k-points, bands at 320 k-points): 12 to 16 s each on 16 vCPUs (Intel Xeon).", "BoltzTraP2, band interpolation and Boltzmann transport (4 atoms, 2 bands, 652 irreducible k-points): 28 s on 4 vCPUs (AMD EPYC).", "Together these used 17 vCPU-minutes."]}}